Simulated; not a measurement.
{"formula": "SrMg2Bi2", "space_group": "P-3m1", "property": "point defect", "of": {"defect": "Al on Mg's site"}, "method": {"name": "r²SCAN+rVV10 supercell at one k-point, searched from several starting structures in PBEsol, corrected for its size, and set against HSE06's band edges", "program": "VASP 6.6.1, with our DFT code for the band edges and the permittivity, and pydefect 0.10.1 for the correction"}, "notes": ["Charges from +1 to −1 were calculated, in a supercell of 50 atoms whose images lie 11.5 Å apart. There, at one mean-value k-point, away from Γ, VASP relaxed ten defect structures with PBEsol, and then, with r²SCAN+rVV10, the best at each charge that the defect held. A relaxation stops, often at its first step in the second functional, once it is predicted to gain under 4 meV more in the first or 8 meV in the second, and that gain is counted. One that runs out of steps may have up to 50 meV left. The size correction (after Kumagai and Oba) uses a static permittivity of 15.0 to 16.3 by axis.", "The remaining notes are on the crystal's structure and ground state.", "The ground state's two gaps alone don't show whether spin–orbit coupling has inverted the bands.", "Without spin–orbit coupling, the gap in r²SCAN+rVV10 of a compound of Pb, Bi or Po can be far wider than the real one, as it is in PbTe and Bi₂Te₃.", "With spin–orbit coupling a gap in r²SCAN+rVV10 is usually too narrow, unless the bands are inverted, so it needn't be nearer the real one than the gap without."], "caution": "Some of these results are doubtful; see the notes after them.", "structure": {"cell": {"a": 4.798, "c": 7.936}, "sites": [["Sr", "1a", 0, 0, 0], ["Mg", "2d", "1/3", "2/3", 0.3742], ["Bi", "2d", "1/3", "2/3", 0.7467]], "relaxed_in": "r²SCAN+rVV10", "starting_structure": "a calculated one from the Materials Project"}, "values": {"host_band_gap_eV": 1.13, "stable_charges": [1, 0], "transition_levels": [{"charges": "+1/0", "above_valence_band_eV": 0.96, "below_conduction_band_eV": 0.16, "kind": "probably a shallow donor"}], "formation_energy_with_fermi_level_at_valence_band_top_eV": {"+1": -0.15, "0": 0.82}, "formation_energy_with_fermi_level_in_mid_gap_eV": 0.42, "growth_for_these_energies": {"favours_the_defect": "most", "chemical_potentials_from_elements_at_0_K_eV": {"Al": 0.0, "Mg": -0.8}, "in_equilibrium_with": ["elemental Al", "solid SrBi₂ (structure by analogy)"]}, "unpaired_electrons": {"+1": 0, "0": 1}}, "ground_state": {"method": "r²SCAN+rVV10", "program": "our DFT code", "energy_above_hull_meV_per_atom": 0, "magnetic_order": "none"}, "notes_on_the_results": {"notes": ["Aligned by the mean electrostatic potential, HSE06's valence-band top lies 0.15 eV below r²SCAN+rVV10's, and its conduction-band bottom 0.12 eV below r²SCAN+rVV10's, whose gap is 1.10 eV with the supercell's settings. These values leave out spin–orbit coupling, which narrows the ground state's gap by 0.57 eV. Unless it is said below, a deep level stays put while those edges move, so its depth changes by that edge's shift.", "At a charge of 0 the electron has a wide orbital made of the band's own states, so that electron's energy is counted from the conduction-band bottom, and moves with it from r²SCAN to HSE06.", "At a charge of +1, it has 4 Bi at 2.84 Å and 3 Mg at 3.44 to 3.47 Å, where Mg had 4 Bi at 2.94 Å and 3 Mg at 3.41 Å. At a charge of 0, with one unpaired electron, it has 4 Bi at 2.87 Å and 3 Mg at 3.46 to 3.52 Å, where Mg had 4 Bi at 2.94 Å and 3 Mg at 3.41 Å.", "The following capture's numbers are only for information, and aren't settled, since a carrier has a wide orbital, which so small a cell confines. At a charge of 0 the defect can capture a hole from the valence-band top, which frees 0.97 eV. The atoms then move, by 2.1 amu^½ Å in mass-weighted distance, and give 0.09 eV to phonons, so the emission peaks at 0.88 eV. Of that relaxation, 0.04 eV is the correction for the cell's size, mostly for the ions' polarisation beyond it. The motion and its forces are only those within the cell. They relax too little within the cell for the phonons' energy to be told from noise, but by a classical estimate the band is 0.16 eV wide at half its height at 300 K. As it came, that energy is 19 meV, for a Huang–Rhys factor of 4.6, which is only for information. The two states' parabolas cross 2.2 eV up, which is the classical barrier to capture without light. Any error in HSE06's gap passes into these energies.", "At a charge of −1 the extra electrons spread widely from each of the search's usual starting structures that settled in PBEsol, whose conduction band lies too low. So four distorted starting structures were relaxed again at a k-point where that band lies 0.35 eV higher. The lowest structure that kept those electrons localised gave no such state back at the usual k-point, with its atoms held. A DX centre isn't ruled out.", "With the Fermi level at the valence-band top, the formation energy is 1.96 eV at a charge of −1. By these runs that charge is never stable, and in a larger cell the defect may not keep it.", "With the Fermi level less than 0.15 eV above the valence-band top its energy is below zero, so it would form until it had pushed the Fermi level back.", "The level (+1/0) is probably shallow, since nearly all of its depth is the correction for the cell's size. Only the nearest neighbours are listed, so longer bonds may be left out."], "on_the_method": {"known_error": "Twenty donors' levels were 0.15 eV from measured ones on average, but the seven deeper than 0.1 eV were 0.4 off and the worst 1.4; formation energies were 0.5 eV off for Schottky and Frenkel pairs, nearly all in halides, and a like calculation of neutral oxygen vacancies was 0.8 eV off."}}, "run_times": {"this_property": ["Our DFT code, r²SCAN single point, 2 runs (5 atoms): 4 s (75 k-points) and 8 s (288 k-points) on 4 vCPUs (AMD EPYC).", "Our DFT code, r²SCAN single point with band energies, 2 runs (5 atoms, 75 k-points): 6 s (bands at 19 k-points) and 8 s (bands at 68 k-points) on 4 vCPUs (AMD EPYC).", "Our DFT code, HSE06 single point with band energies (5 atoms, 144 k-points, bands at 1 k-point): 36 s on 16 vCPUs (AMD EPYC).", "Our DFT code, r²SCAN single point with band energies (5 atoms, 144 k-points, bands at 4 k-points): 7 s on 4 vCPUs (AMD EPYC).", "Our DFT code, r²SCAN DFPT Γ-point phonons, permittivity and Born charges with their ground state (5 atoms, 196 k-points, 847-point k-mesh for the density and further k-points of its own for the field's response): 48 s on 16 vCPUs (AMD EPYC).", "pydefect, finite-size charge corrections, 13 runs: 2 to 3 s each on 4 vCPUs (AMD EPYC), summing to 27 s.", "Its runs, timed or not, include those on the perfect crystal, and any on an element, but not those behind its hull of competing phases."]}}